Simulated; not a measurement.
{"formula": "Ti4InC2Se", "space_group": "P-6m2", "property": "electric field gradients and quadrupole couplings", "method": {"name": "r²SCAN", "program": "dft", "known_error": "In our tests on 74 crystals, 83 quadrupole couplings of various elements lay typically 10% from the measured ones, and within 25% four times in five, though small ones can be far off."}, "notes": ["The gradients are for atoms at rest. Vzz is the tensor's principal value of largest size. A coupling is the size of eQVzz/h, for the isotope's tabulated quadrupole moment Q (Stone, IAEA, INDC(NDS)-0833, 2021). A site's number counts its element's sites in the structure's order.", "Spin–orbit coupling is left out, which can move the gradients at and beside In. In our tests it moved some heavy elements' by next to nothing, and Bi's in Bi₂Se₃ by over half."], "caution": "Some of these results are doubtful; see the notes after them.", "values": {"sites": {"Ti1": {"Vzz_1e21_V_per_m2": 0.99, "asymmetry": 0.0, "isotope": "49Ti", "quadrupole_coupling_size_MHz": 5.9, "highest_NQR_line_MHz": 1.27}, "Ti2": {"Vzz_1e21_V_per_m2": 2.61, "asymmetry": 0.0, "isotope": "49Ti", "quadrupole_coupling_size_MHz": 15.6, "highest_NQR_line_MHz": 3.34}, "In": {"Vzz_1e21_V_per_m2": -24.5, "asymmetry": 0.0, "Vzz_axis": "along c", "isotope": "115In", "quadrupole_coupling_size_MHz": 457, "highest_NQR_line_MHz": 76.2}, "C": {"Vzz_1e21_V_per_m2": 0.25, "asymmetry": 0.0}, "Se": {"Vzz_1e21_V_per_m2": 6.2, "asymmetry": 0.0}}}, "structure": {"cell": {"a": 3.197, "c": 12.878}, "sites": [["Ti", "2g", 0, 0, 0.3576], ["Ti", "2h", "1/3", "2/3", 0.1867], ["In", "1a", 0, 0, 0], ["C", "2i", "2/3", "1/3", 0.2701], ["Se", "1d", "1/3", "2/3", 0.5]], "relaxed_in": "r²SCAN", "starting_structure": "a calculated one from the Open Quantum Materials Database"}, "ground_state": {"method": "r²SCAN", "program": "dft", "energy_above_hull_meV_per_atom": 9, "magnetic_order": "none"}, "notes_on_the_results": {"notes": ["By Löwdin's projections, In's p orbital along the axis of Vzz holds 1.08 electrons, and the two across it 0.65 each on average. These counts move charge from anions to cations, so they compare only between sites with like neighbours, and to about 0.03 electron. In our tests such counts followed large changes of a gradient, but not always those of about 10%.", "At Ti1, Ti2, C and Se, a coarser mesh of k-points may change the gradient by up to a quarter, or by 0.04 × 10²¹ V/m² where it is small."]}, "run_times": {"this_property": ["r²SCAN single point with electric field gradients (8 atoms, 4,732 k-points): 20 s on 16 vCPUs (AMD EPYC).", "r²SCAN single point with electric field gradients (8 atoms, 2,000 k-points): 36 s on 4 vCPUs (AMD EPYC).", "r²SCAN single point (8 atoms, 1,024 k-points): 34 s on 4 vCPUs (AMD EPYC).", "Together these used 10 vCPU-minutes."]}}